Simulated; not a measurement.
{"formula": "Rb2LiAlF6", "space_group": "R-3m", "property": "electric field gradients and quadrupole couplings", "method": {"name": "r²SCAN", "program": "dft", "known_error": "In our tests on 74 crystals, 83 quadrupole couplings of various elements lay typically 10% from the measured ones, and within 25% four times in five, though small ones can be far off."}, "notes": ["The gradients are for atoms at rest. Vzz is the tensor's principal value of largest size. A coupling is the size of eQVzz/h, for the isotope's tabulated quadrupole moment Q (Stone, IAEA, INDC(NDS)-0833, 2021). A site's number counts its element's sites in the structure's order.", "The remaining notes are on the crystal's structure and ground state.", "The gap of a halide in r²SCAN is typically 25 to 35% too narrow, by our tests."], "structure": {"cell": {"a": 5.782, "c": 27.933}, "sites": [["Rb", "6c", 0, 0, 0.1276], ["Rb", "6c", 0, 0, 0.2823], ["Li", "6c", 0, 0, 0.4036], ["Al", "3a", 0, 0, 0], ["Al", "3b", 0, 0, 0.5], ["F", "18h", 0.1437, 0.8563, 0.4608], ["F", "18h", 0.1509, 0.8491, 0.0371]], "relaxed_in": "r²SCAN", "starting_structure": "a calculated one from the Open Quantum Materials Database"}, "values": {"sites": {"Rb1": {"Vzz_1e21_V_per_m2": 0.51, "asymmetry": 0.0, "isotope": "87Rb", "quadrupole_coupling_size_MHz": 1.63, "highest_NQR_line_MHz": 0.816}, "Rb2": {"Vzz_1e21_V_per_m2": 1.29, "asymmetry": 0.0, "isotope": "87Rb", "quadrupole_coupling_size_MHz": 4.15, "highest_NQR_line_MHz": 2.08}, "Li": {"Vzz_1e21_V_per_m2": 0.046, "asymmetry": 0.0, "isotope": "7Li", "quadrupole_coupling_size_MHz": 0.045, "highest_NQR_line_MHz": 0.022}, "Al1": {"Vzz_1e21_V_per_m2": 0.28, "asymmetry": 0.0, "Vzz_axis": "along c", "isotope": "27Al", "quadrupole_coupling_size_MHz": 0.983, "highest_NQR_line_MHz": 0.295}, "Al2": {"Vzz_1e21_V_per_m2": -0.51, "asymmetry": 0.0, "Vzz_axis": "along c", "isotope": "27Al", "quadrupole_coupling_size_MHz": 1.8, "highest_NQR_line_MHz": 0.54}, "F1": {"Vzz_1e21_V_per_m2": 5.42, "asymmetry": 0.33}, "F2": {"Vzz_1e21_V_per_m2": 7.4, "asymmetry": 0.02}}}, "ground_state": {"method": "r²SCAN", "program": "dft", "energy_above_hull_meV_per_atom": 0, "magnetic_order": "none"}, "notes_on_the_results": {"notes": ["By Löwdin's projections, Al1's p orbital along the axis of Vzz holds 0.39 electrons, and the two across it 0.39 each on average; Al2's p orbital along the axis of Vzz holds 0.41 electrons, and the two across it 0.40 each on average. These counts move charge from anions to cations, so they compare only between sites with like neighbours, and to about 0.03 electron. In our tests an imbalance of under 0.2 electron followed the gradient poorly."]}, "run_times": {"this_property": ["r²SCAN single point with electric field gradients (20 atoms, 196 k-points): 18 s on 4 vCPUs (Intel Xeon).", "r²SCAN single point (20 atoms, 196 k-points): 25 s on 4 vCPUs (Intel Xeon).", "Together these used 2.9 vCPU-minutes."]}}